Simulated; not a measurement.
{"formula": "LaAuZnP2", "space_group": "P3m1", "property": "elastic stiffness", "method": {"name": "r²SCAN, from the stresses under strains of about 1% with the atoms relaxed, at 0 K", "program": "dft", "known_error": "In our tests of r²SCAN on semiconductors and insulators without moments, the bulk modulus was typically 6% from the measured one (167 crystals), and the shear modulus 4%, mostly too high (57). The strained cells have tetrahedra with Blöchl's correction."}, "notes": ["The constants are the independent ones, in Voigt's notation, with x along a and y in the plane of a and b.", "The values leave out spin–orbit coupling.", "The remaining notes are on the crystal's structure and ground state.", "The ground state's two gaps alone don't show whether spin–orbit coupling has inverted the bands."], "caution": "The crystal's structure or ground state is in some doubt; see the notes after the results.", "structure": {"cell": {"a": 4.189, "c": 6.857}, "sites": [["La", "1a", 0, 0, 0], ["Au", "1b", "1/3", "2/3", 0.3318], ["Zn", "1c", "2/3", "1/3", 0.6159], ["P", "1b", "1/3", "2/3", 0.7302], ["P", "1c", "2/3", "1/3", 0.2534]], "relaxed_in": "r²SCAN", "starting_structure": "a calculated one, made by putting other elements into a structure from the Materials Project or the Crystallography Open Database and relaxing it with the learned potential PET-OMat"}, "values": {"bulk_modulus_GPa": null, "shear_modulus_GPa": null, "young_modulus_GPa": null, "poisson_ratio": null, "elastically_stable": false, "elastic_constants_GPa": {"C11": 156, "C12": 49.5, "C13": 43.4, "C33": 149, "C44": -13.5, "C14": -1.2}, "density_g_per_cm3": 7.38}, "ground_state": {"method": "r²SCAN", "program": "dft", "energy_above_hull_meV_per_atom": 36, "magnetic_order": "none"}, "notes_on_the_results": {"notes": ["The crystal is mechanically unstable, and has no moduli: the strain ε₄ lowers its energy.", "The remaining notes are on the crystal's structure and ground state.", "In r²SCAN, a gap as narrow as this crystal's is often half the real one, or less."]}, "run_times": {"this_property": ["r²SCAN relaxation in a fixed cell for the elastic constants, 5 runs (5 atoms, 2,560 k-points): from 15 s (3 steps) to 49 s (5 steps) on 16 vCPUs (AMD EPYC), summing to 3.0 min.", "r²SCAN single point for the elastic constants (5 atoms, 2,560 k-points): 33 s on 4 vCPUs (AMD EPYC).", "Together these used 50 vCPU-minutes."]}}